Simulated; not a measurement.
{"formula": "Na3Sr(BO3)2", "space_group": "P-3m1", "property": "relaxed structure and formation energy", "method": {"name": "r²SCAN", "program": "dft", "known_error": "On oxides and halides in our tests, it missed measured formation enthalpies by 0.07 eV per atom and volumes by 1% on average. Its competing phases and elements may have used any of our builds. Put on one zero, their energies agreed within 0.13 meV per atom in nine of ten, but about one magnetic run in fifty ended in another state."}, "notes": ["The hull is built from a list of measured and predicted phases of these elements, in the same method. Most of those were relaxed by a learned potential and then loosely by DFT, which in a few left the potential's cell as it was.", "The states at the Fermi level are averaged over about 0.1 eV.", "A label such as Na1 counts that element's sites, in the structure's order.", "The formation energy is relative to bcc Na, fcc Sr (ferromagnetic in r²SCAN, unlike the real metal; the moments lower that metal by about 8 meV per Sr atom), α-rhombohedral B and O₂ molecules.", "Our list of phases has no other structure of this formula, so none was compared.", "r²SCAN can give a metal moments that are too large, or that the real one lacks, and can choose the wrong order."], "caution": "Some of these results are doubtful; see the notes after them.", "structure": {"cell": {"a": 5.394, "c": 6.571}, "sites": [["Na", "1a", 0, 0, 0], ["Na", "2d", "1/3", "2/3", 0.1756], ["Sr", "1b", 0, 0, 0.5], ["B", "2d", "1/3", "2/3", 0.7606], ["O", "6i", 0.1873, 0.8127, 0.7655]], "relaxed_in": "r²SCAN", "before_relaxation": {"source": "a guess, made by putting other elements into a known structure and scaling its cell", "space_group": "P-3m1", "cell": {"a": 5.411, "c": 6.687}, "sites": [["Na", "1a", 0, 0, 0], ["Na", "2d", "1/3", "2/3", 0.2696], ["Sr", "1b", 0, 0, 0.5], ["B", "2d", "1/3", "2/3", 0.711], ["O", "6i", 0.1979, 0.8021, 0.7093]]}}, "values": {"formation_energy_eV_per_atom": -2.306, "energy_above_hull_meV_per_atom": 112, "cohesive_energy_eV_per_atom": 5.18, "band_gap_eV": 0.0, "states_at_fermi_level_per_eV_per_atom": 0.34, "unenhanced_sommerfeld_coefficient_mJ_per_K2_per_mol_of_atoms": 0.8, "density_g_per_cm3": 2.75, "volume_Å3_per_atom": 13.8, "magnetic_order": "ferromagnetic", "kind_of_order_is_decided_in_this_method": false, "net_moment_μB_per_formula_unit": 1.0, "dimensions_of_bonding": 3, "is_polar": false, "nearest_neighbours_Å": {"B–O": 1.36, "Na–O": 2.33, "Sr–O": 2.47, "Na–B": 2.73}, "neighbours": {"Na1": "6 O at 2.33 Å [NaO₆ octahedron, angles 81 to 99°]", "Na2": "1 B at 2.73 Å and 9 O (6 at 2.73 and 3 at 3.02 Å) [3 more B at 3.14 Å]", "Sr": "6 O at 2.47 Å [SrO₆ octahedron, angles 76 to 104°]", "B": "3 O at 1.36 Å and 1 Na at 2.73 Å", "O": "1 B at 1.36 Å, 4 Na (1 at 2.33, 2 at 2.73 and 1 at 3.02 Å) and 1 Sr at 2.47 Å"}, "shortest_distances_of_other_pairs_Å": {"Na–Sr": 3.29, "Na–Na": 3.32}, "lowest_mixture_of_other_formulas": [{"formula": "NaSrBO3", "space_group": "P2_1/c", "share_of_atoms": 0.5, "formation_energy_eV_per_atom": -2.76, "structure_is_from": "the Materials Project"}, {"formula": "Na4B2O5", "space_group": "C2/c", "share_of_atoms": 0.458, "formation_energy_eV_per_atom": -2.263, "structure_is_from": "the Materials Project"}, {"formula": "O2", "space_group": "C2/m", "share_of_atoms": 0.042, "formation_energy_eV_per_atom": -0.028, "structure_is_from": "the Materials Project"}], "energy_above_that_mixture_meV_per_atom": 112}, "notes_on_the_results": {"notes": ["DFT reaches this structure both by itself and after a learned potential has taken the relaxation's first steps. No distortion of lower symmetry was looked for, except any that an order of spins or orbitals brings, so the crystal may be unstable against one.", "The crystal's relaxation moved far from the starting structure.", "Through its 6 O, Na1 shares faces with 6 Na and 2 Sr, and corners with 6 B. Through its 9 O, Na2 shares faces with 6 Na and 1 B, edges with 3 Sr and 3 B, and corners with 6 Na and 3 Sr. Through its 6 O, Sr shares faces with 2 Na, edges with 6 Na, and corners with 6 Na and 6 B. Through its 3 O, B shares a face with 1 Na, edges with 3 Na, and corners with 3 Na and 3 Sr.", "The magnetic order is undecided, since a rougher run with opposed spins, which are slight within the atomic spheres, ended near or below parallel spins and wasn't followed up.", "Its Fermi level lies about 0.5 eV below a gap of about 2.8 eV, with 1 hole between them for every 12 atoms. The crystal's carriers and moments are those of holes in its anions' p bands. A functional without exact exchange spreads such holes too far, and so can a hybrid on the same symmetric structure. A real crystal would probably trap them, on single anions or in bonds between two, and not be a magnetic metal."]}, "run_times": {"relaxation_and_ground_state": ["The learned potential PET-MAD, first guess at the structure, which DFT may not use (12 atoms): 8 s on 4 vCPUs (Intel Xeon).", "r²SCAN single point, 9 runs (12 atoms): from 8 s to 23 s (both of those: 144 k-points, spin-polarised, light settings) on 4 vCPUs (Intel Xeon), summing to 2.2 min.", "r²SCAN single point, 3 runs (spin-polarised): from 8 s to 10 s (both of those: 24 atoms, 72 k-points, light settings) on 16 vCPUs (Intel Xeon), summing to 27 s.", "r²SCAN relaxation, 2 runs (12 atoms, spin-polarised): 9 s (100 k-points, 8 steps) and 12 s (288 k-points, 5 steps) on 16 vCPUs (Intel Xeon).", "r²SCAN single point with band energies, 2 runs (12 atoms, 486 k-points, spin-polarised): 8 s (bands at 3 k-points) and 15 s (bands at 131 k-points) on 16 vCPUs (Intel Xeon).", "Together these used 28 vCPU-minutes."]}}